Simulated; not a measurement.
{"title": "The residual resistivity of TiC (rock salt) with Cl on sites of C, 5.8 for each 100 of all its sites, which is 12% of its C sites", "composition, at.%": {"Ti": 50.0, "C": 44.2, "Cl": 5.8}, "the perfect crystal": "TiC (rock salt), Fm-3m (225)", "series": ["The residual resistivity of TiC (rock salt) with Cl on sites of C", "The residual resistivity of TiC (rock salt) with defects, about 6 for each 100 of all the crystal's sites", "The residual resistivity of carbides with Cl on sites of C, about 6 for each 100 of all the crystal's sites"], "method": "The Kubo–Greenwood formula, summed by our own script on the levels and velocities of plane-wave PAW DFT in VASP 6.6.1, in r²SCAN, PBEsol and LDA, all on structures that PBEsol relaxed at 520 eV on 2×2×2 k-points. Each method has one self-consistent run on each cell, on 8 other inequivalent k-points, at 400 eV, with a Gaussian smearing of 0.1 eV and the PBE PAW datasets C, Cl and Ti_pv. The runs have no spin, and no moments were tried. A periodic cell conducts perfectly by itself, so each one's conductivity, as a mean over directions, was summed with an added scattering rate η of 0.1 to 0.5 eV (a Lorentzian's half width), and fitted to 1/(ρ + aη) + cη. The result is the cells' mean ρ, and the extrapolation is our own. The atoms are at rest, so it leaves out phonons, as well as grain boundaries, surfaces, spin–orbit coupling and localisation beyond the cell.", "structures found by": "Three supercells of different shapes each had 104 Ti and 104 C sites. In each, 12 random C atoms were replaced by Cl. Each cell was shaken and relaxed on the learned potential PET-MAD, and PBEsol then relaxed its atoms and its cell. The disorder is frozen in, and wasn't annealed. We didn't calculate whether the crystal would hold so much, or would hold it in this form, so a real film may instead have other defects, clusters or a second phase.", "our tests": "We compared about 680 of our results with about 3 defects for each 100 sites, in PBEsol, with the dilute limit by another method and program, which they needn't match exactly. In hosts with ample carriers, about 530 defects with no spin gave a median of 0.99 times that limit, with four fifths between 0.78 and 1.22 times, and all between 0.3 and 2.5. Another 70 weak scatterers, whose limit is under 5 µΩ·cm, gave 0.8 to 2.3 times, and 34 that were run with spin 0.2 to 1.9. In semimetals and other hosts with few carriers, 46 gave 0.1 to 3.3 times. That leaves out the cases that we call unresolved and ten whose guests lay in another place, and no larger amount was compared. The functionals share these errors, so their spread is no bound on them.", "lab check": "This method narrowly passed its lab check on crystals. r²SCAN (or PBEsol, for three with moments) was off by a factor of 1.32 on average, where our limit for passing is 1.35, against the measured residual resistivities of 21 crystals with 2 to 26% of vacancies or solutes. It gave 0.6 to 1.3 times the measured value, but 3.5 times for one nitride whose perfect crystal is unstable. It put in the right order all ten pairs that differ only in amount, and whose measured values differ by over 20%. None had interstitials or exchanged atoms, and none was of NiAl, TiN, Ru, Mo, Rh or Ir.", "results": {"r²SCAN": {"the residual resistivity, in µΩ·cm": 99.8, "the same from each cell alone, µΩ·cm": [102, 124, 72.8], "the same from η of 0.2 to 0.6 eV, µΩ·cm": 112, "the same for the perfect crystal, which should give zero, µΩ·cm": 3.3, "states at the Fermi level, per eV and atom": 0.24, "the perfect crystal's states there": 0.14}, "PBEsol": {"the residual resistivity, in µΩ·cm": 104, "the same from each cell alone, µΩ·cm": [105, 128, 78.0], "the same from η of 0.2 to 0.6 eV, µΩ·cm": 115, "the same for the perfect crystal, which should give zero, µΩ·cm": 7.7, "states at the Fermi level, per eV and atom": 0.26, "the perfect crystal's states there": 0.15}, "LDA": {"the residual resistivity, in µΩ·cm": 105, "the same from each cell alone, µΩ·cm": [106, 129, 79.7], "the same from η of 0.2 to 0.6 eV, µΩ·cm": 117, "the same for the perfect crystal, which should give zero, µΩ·cm": 8.7, "states at the Fermi level, per eV and atom": 0.27, "the perfect crystal's states there": 0.15}}, "the methods' range, as % of their mean": 5, "the resistivity over the number of defects for each 100 of all the sites, µΩ·cm": {"r²SCAN": 17, "PBEsol": 18, "LDA": 18}, "each element's rough share of the states at the Fermi level within the atoms' spheres, in r²SCAN, %": {"Ti": 87, "C": 12, "Cl": 2}, "the relaxed cells, in PBEsol": {"density, g/cm³": 4.94, "the perfect crystal's density, g/cm³": 5.01, "swelling over the perfect crystal with as many sites, % by volume (unsure by 0.5 points or more)": 6.0, "the largest principal strain of any cell against the perfect crystal, at equal volumes, % (unsure by up to 2 points)": 0.4, "rms move of the atoms from their sites, Å": 0.14, "shortest and typical distance from an atom of the first element to the nearest of the second, Å": {"Cl–Cl": [2.85, 2.99], "Cl–C": [2.95, 3.05], "Cl–Ti": [2.21, 2.28], "C–C": [2.99, 3.05], "C–Ti": [1.91, 2.03], "Ti–Ti": [2.69, 2.91]}}, "the first cell": {"vectors, Å": [[6.575, -8.763, 6.568], [-10.937, -6.564, -0.01], [4.375, -6.582, -10.95]], "atoms, Å": [["C", -2.18, -17.51, -4.38], ["C", -2.18, -8.75, -8.76], ["C", 8.73, -13.14, -2.14], ["C", 0.01, -17.53, -2.2], ["C", 2.19, -10.95, -6.54], ["C", 4.35, -8.8, -6.55], ["C", -4.37, -13.13, -6.57], ["C", 0.0, -15.29, -4.39], ["C", 2.18, -13.14, -4.36], ["C", 4.37, -10.96, -4.37], ["C", -4.36, -15.33, -4.39], ["C", 2.16, -15.34, -2.2], ["C", 4.37, -13.15, -2.19], ["C", 6.55, -10.91, -2.18], ["C", -2.18, -15.34, -2.17], ["C", -4.39, -8.77, -6.59], ["C", 4.36, -15.34, -0.04], ["C", 6.54, -13.15, -0.02], ["C", -2.17, -17.53, -0.01], ["C", -2.17, -10.9, -6.58], ["C", -0.01, -8.77, -6.6], ["C", 2.21, -6.57, -6.59], ["C", -2.19, -13.14, -4.39], ["C", 0.0, -10.97, -4.43], ["C", 2.2, -8.77, -4.38], ["C", 4.38, -6.58, -4.38], ["C", -4.38, -10.96, -4.4], ["C", 0.01, -13.15, -2.19], ["C", 2.19, -11.0, -2.2], ["C", 4.39, -8.78, -2.2], ["C", -4.33, -13.15, -2.22], ["C", 0.01, -15.34, -0.02], ["C", 2.19, -13.15, -0.02], ["C", 4.43, -10.96, -0.03], ["C", -4.34, -15.35, -0.03], ["C", -4.39, -6.58, -4.44], ["C", 4.38, -13.15, 2.17], ["C", 6.58, -10.96, 2.18], ["C", -2.16, -15.35, 2.16], ["C", -2.2, -8.78, -4.41], ["C", -0.01, -6.58, -4.44], ["C", 2.2, -4.39, -4.38], ["C", -6.57, -8.78, -4.41], ["C", -2.18, -11.03, -2.22], ["C", -0.01, -8.78, -2.31], ["C", -6.56, -10.97, -2.17], ["C", -2.17, -13.16, -0.02], ["C", 2.21, -8.77, -0.02], ["C", 4.45, -6.59, -0.03], ["C", -4.4, -11.0, -0.03], ["C", -0.01, -13.19, 2.17], ["C", 2.21, -10.96, 2.18], ["C", 4.46, -8.78, 2.19], ["C", -4.33, -13.14, 2.11], ["C", -6.61, -6.58, -2.22], ["C", 2.19, -13.16, 4.37], ["C", -4.34, -15.32, 4.36], ["C", -4.39, -8.79, -2.21], ["C", 0.01, -4.39, -2.21], ["C", -8.72, -8.73, -2.2], ["C", -2.19, -8.77, -0.02], ["C", 2.21, -4.38, 0.01], ["C", -6.57, -8.75, -0.05], ["C", -2.17, -10.96, 2.17], ["C", 2.22, -6.57, 2.27], ["C", -6.55, -10.94, 2.2], ["C", -2.15, -13.14, 4.37], ["C", -0.03, -10.94, 4.4], ["C", 2.21, -8.76, 4.34], ["C", 0.01, -17.51, -6.58], ["C", -6.55, -4.37, 0.0], ["C", 6.58, -17.5, -4.39], ["C", 8.76, -15.33, -4.37], ["C", -2.18, -4.37, 0.03], ["C", 0.0, -2.19, 0.0], ["C", -8.78, -6.56, -0.01], ["C", -4.4, -8.76, 2.18], ["C", -2.18, -6.56, 2.29], ["C", 0.01, -4.32, 2.23], ["C", -4.36, -15.33, -8.76], ["C", 2.22, -15.33, -6.56], ["C", 4.35, -13.15, -6.52], ["C", 6.57, -10.94, -6.54], ["C", 2.19, -17.52, -4.38], ["C", 4.37, -15.33, -4.36], ["C", 6.52, -13.14, -4.34], ["C", -2.17, -13.14, -8.77], ["C", 0.0, -10.98, -8.76], ["C", 2.18, -8.75, -8.71], ["C", 4.42, -6.55, -8.75], ["C", -4.38, -10.93, -8.78], ["C", -0.01, -13.14, -6.54], ["Cl", 6.57, -15.33, -2.22], ["Cl", -6.57, -10.97, -6.51], ["Cl", 2.21, -6.58, -2.14], ["Cl", 0.02, -10.98, 0.03], ["Cl", 4.38, -10.98, 4.39], ["Cl", -2.3, -6.69, -2.12], ["Cl", 0.12, -6.55, 0.01], ["Cl", 0.03, -8.76, 2.12], ["Cl", 4.43, -6.55, 4.44], ["Cl", -0.04, -19.7, -4.49], ["Cl", -4.39, -6.58, -0.05], ["Cl", -2.19, -15.23, -6.58], ["Ti", 6.39, -13.12, -6.56], ["Ti", 2.37, -19.68, -4.38], ["Ti", 4.37, -17.5, -4.33], ["Ti", 6.58, -15.36, -4.59], ["Ti", 8.5, -13.14, -4.13], ["Ti", -0.04, -13.13, -8.55], ["Ti", 2.18, -10.91, -8.69], ["Ti", 4.41, -8.78, -8.73], ["Ti", -2.17, -17.47, -6.57], ["Ti", 0.2, -15.32, -6.54], ["Ti", 2.2, -13.13, -6.52], ["Ti", 4.36, -10.92, -6.51], ["Ti", 0.01, -17.31, -4.38], ["Ti", 2.2, -15.3, -4.35], ["Ti", 4.35, -13.13, -4.34], ["Ti", 6.55, -10.9, -4.38], ["Ti", 0.09, -19.66, -2.2], ["Ti", 2.18, -17.52, -2.2], ["Ti", 4.19, -15.33, -2.19], ["Ti", 6.48, -12.92, -2.15], ["Ti", -4.37, -13.15, -8.74], ["Ti", -2.18, -10.95, -8.79], ["Ti", -0.04, -8.94, -8.7], ["Ti", 2.41, -6.57, -8.72], ["Ti", -4.55, -15.36, -6.56], ["Ti", -2.19, -12.91, -6.56], ["Ti", 0.03, -10.94, -6.55], ["Ti", 2.17, -8.79, -6.56], ["Ti", 4.4, -6.78, -6.56], ["Ti", -2.21, -15.3, -4.18], ["Ti", 0.0, -13.15, -4.4], ["Ti", 2.21, -10.99, -4.42], ["Ti", 4.36, -8.78, -4.35], ["Ti", -2.16, -17.5, -2.17], ["Ti", 0.01, -15.32, -2.19], ["Ti", 2.17, -13.15, -2.2], ["Ti", 4.4, -10.95, -2.22], ["Ti", 0.02, -17.36, -0.01], ["Ti", 2.2, -15.34, -0.03], ["Ti", 4.38, -13.17, -0.04], ["Ti", 6.59, -10.91, -0.01], ["Ti", -4.2, -10.91, -6.58], ["Ti", -2.19, -8.75, -6.6], ["Ti", -0.02, -6.6, -6.44], ["Ti", 1.97, -4.36, -6.57], ["Ti", -4.35, -13.14, -4.41], ["Ti", -2.19, -10.97, -4.41], ["Ti", 0.0, -8.8, -4.44], ["Ti", 2.22, -6.58, -4.57], ["Ti", -4.36, -15.34, -2.18], ["Ti", -2.17, -13.16, -2.19], ["Ti", 0.01, -11.04, -2.42], ["Ti", 2.24, -8.99, -2.24], ["Ti", 4.6, -6.62, -2.19], ["Ti", -2.21, -15.34, -0.01], ["Ti", 0.01, -13.33, -0.04], ["Ti", 2.4, -10.98, -0.01], ["Ti", 4.44, -8.77, -0.04], ["Ti", -2.15, -17.52, 2.13], ["Ti", -0.05, -15.36, 2.14], ["Ti", 2.21, -13.15, 2.14], ["Ti", 4.45, -10.98, 1.99], ["Ti", -6.57, -10.95, -4.16], ["Ti", -4.39, -8.8, -4.42], ["Ti", -2.21, -6.6, -4.58], ["Ti", 0.0, -4.34, -4.4], ["Ti", -4.38, -11.01, -2.23], ["Ti", -2.24, -9.04, -2.28], ["Ti", -0.04, -6.52, -2.48], ["Ti", 2.19, -4.19, -2.17], ["Ti", -4.34, -13.18, -0.03], ["Ti", -2.37, -11.02, 0.01], ["Ti", -0.04, -8.76, -0.37], ["Ti", 2.45, -6.58, 0.25], ["Ti", -4.32, -15.36, 2.14], ["Ti", -2.16, -13.19, 2.1], ["Ti", -0.04, -11.2, 2.39], ["Ti", 2.44, -8.8, 2.21], ["Ti", 4.46, -6.55, 2.05], ["Ti", -2.18, -15.33, 4.34], ["Ti", 0.0, -13.19, 4.39], ["Ti", 1.99, -10.96, 4.35], ["Ti", 4.51, -8.77, 4.38], ["Ti", -6.57, -8.75, -2.2], ["Ti", -4.64, -6.57, -2.46], ["Ti", -2.2, -4.43, -2.25], ["Ti", 0.19, -2.18, -2.23], ["Ti", -6.57, -10.95, -0.02], ["Ti", -4.39, -8.98, -0.07], ["Ti", -2.14, -6.52, 0.34], ["Ti", 0.0, -4.19, 0.01], ["Ti", -4.4, -10.95, 2.18], ["Ti", -2.38, -8.82, 2.19], ["Ti", 0.01, -6.3, 2.41], ["Ti", 2.23, -4.33, 2.22], ["Ti", -4.12, -13.13, 4.1], ["Ti", -2.18, -10.95, 4.4], ["Ti", 4.33, -15.33, -6.38], ["Ti", -8.74, -8.76, 0.01], ["Ti", -6.77, -6.57, -0.01], ["Ti", -4.36, -4.19, -0.02], ["Ti", -2.2, -2.17, 0.24], ["Ti", 0.02, -0.19, 0.01], ["Ti", -6.57, -8.74, 1.98]]}, "run_times": ["relaxations with the learned potential PET-MAD, and not DFT, 4 runs (208 atoms): 20 to 47 s each on 4 vCPUs (AMD EPYC, Intel Xeon).", "PBEsol relaxation, in VASP, 5 runs (208 atoms): 537 to 2,602 s each on 32 vCPUs (AMD EPYC, Intel Xeon).", "r²SCAN single point with optical matrix elements, in VASP, 6 runs (208 atoms): 1,675 to 3,068 s each on 32 vCPUs (AMD EPYC, Intel Xeon).", "PBEsol single point with optical matrix elements, in VASP, 6 runs (208 atoms): 1,288 to 2,778 s each on 32 vCPUs (AMD EPYC).", "LDA single point with optical matrix elements, in VASP, 6 runs (208 atoms): 1,264 to 2,132 s each on 32 vCPUs (AMD EPYC)."]}